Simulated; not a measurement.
{"formula": "CuAlP2Se6", "space_group": "R3", "property": "self-trapping of a carrier as a small polaron", "of": {"carrier": "electron"}, "method": {"name": "r²SCAN+rVV10 supercell at one k-point, searched from several distortions in PBEsol, with the carrier's self-interaction avoided by taking its energy from an orbital of the distorted, neutral cell and its forces from a run with a twentieth of it", "program": "VASP 6.6.1, with our DFT code for the permittivities", "known_error": "In 34 cases in oxides and halides, of which only three were free holes, it agreed with measurement on whether a carrier traps itself."}, "notes": ["A starting distortion around a single atom was calculated for P and Cu, and for no other element.", "Only a few of the crystal's bonds and sites were distorted, so a trap elsewhere isn't ruled out.", "The remaining notes are on the crystal's structure and ground state.", "r²SCAN+rVV10 puts Cu's and Ag's filled d levels too high, so such a compound's gap is typically 0.6 to 1.1 eV too narrow, and can close."], "caution": "The crystal's structure or ground state is in some doubt; see the notes after the results.", "structure": {"cell": {"a": 6.299, "c": 20.07}, "sites": [["Cu", "3a", 0, 0, 0], ["Al", "3a", 0, 0, 0.4033], ["P", "3a", 0, 0, 0.6747], ["P", "3a", 0, 0, 0.7848], ["Se", "9b", 0.0105, 0.3477, 0.1454], ["Se", "9b", 0.0252, 0.6497, 0.9774]], "relaxed_in": "r²SCAN+rVV10", "starting_structure": "a calculated one from the Materials Project"}, "values": {"trapping_energy_eV": 0.0}, "ground_state": {"method": "r²SCAN+rVV10", "program": "our DFT code", "energy_above_hull_meV_per_atom": 0, "magnetic_order": "none"}, "notes_on_the_results": {"notes": ["The supercell has 50 atoms, and its images lie 9.9 Å apart. In that cell, at one mean-value k-point, away from Γ, VASP relaxed four starting distortions with PBEsol, in which none bound the electron, and then the likeliest of them with r²SCAN+rVV10. In r²SCAN+rVV10, at that k-point, the undistorted cell's lowest empty orbital is 57% on Se, 25% on P, 12% on Cu and 5% on Al, counting only what lies within spheres about the atoms, which would miss much of it if it is s-like.", "No self-trapped electron was found. From the likeliest starting structure it spread too far to count as localised in both functionals, even when the forces that it exerts on the atoms were artificially increased. So the trapping energy is given as 0. A large polaron, wider than the cell, isn't ruled out.", "The remaining notes are on the crystal's structure and ground state.", "The crystal's relaxation moved far from the starting structure."]}, "run_times": {"this_property": ["Our DFT code, r²SCAN single point, 2 runs (10 atoms): 11 s (50 k-points) and 23 s (196 k-points) on 4 vCPUs (AMD EPYC).", "Our DFT code, r²SCAN single point with band energies, 3 runs (10 atoms, 50 k-points): from 14 s (bands at 25 k-points) to 20 s (bands at 64 k-points) on 4 vCPUs (AMD EPYC), summing to 49 s.", "Our DFT code, r²SCAN DFPT Γ-point phonons, permittivity and Born charges with their ground state (10 atoms, 81 k-points, further k-points of its own for the field's response): 62 s on 16 vCPUs (AMD EPYC).", "pydefect, finite-size charge corrections, 3 runs: 2 to 3 s each on 4 vCPUs, summing to 8 s."]}}